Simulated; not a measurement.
{"formula": "CuInO(PO4)", "space_group": "Pnma", "property": "band gap and magnetic moments under pressure", "method": {"name": "r²SCAN, from cells of slightly less and more volume with the shape and atoms relaxed, at 0 K", "program": "dft", "known_error": "In our tests of r²SCAN on nine mostly stiff crystals without moments, the gap's dE/d ln V was on average 1.0 eV from the measured one and its dE/dP 7 meV per GPa, though a soft crystal's error per GPa can be many times that, and those tests say nothing of a magnet's slopes."}, "notes": ["The remaining notes are on the crystal's structure and ground state.", "r²SCAN can choose the wrong magnetic order, or give one to a crystal that really has none."], "caution": "Some of these results are doubtful; see the notes after them.", "structure": {"cell": {"a": 7.84, "b": 6.645, "c": 7.277}, "sites": [["Cu", "4a", 0, 0, 0], ["In", "4c", 0.1774, 0.25, 0.2874], ["P", "4c", 0.3951, 0.25, 0.8583], ["O", "4c", 0.0681, 0.25, 0.5489], ["O", "4c", 0.2457, 0.25, 0.9925], ["O", "4c", 0.4319, 0.25, 0.3762], ["O", "8d", 0.1215, 0.563, 0.2308]], "relaxed_in": "r²SCAN", "starting_structure": "a measured one from the Crystallography Open Database"}, "values": {"gap_slope_with_pressure_meV_per_GPa": 6.0, "gap_slope_with_log_volume_eV": -0.86, "least_direct_gap_slope_with_log_volume_eV": -0.88, "log_moment_slope_with_log_volume": 0.0, "hydrostatic_bulk_modulus_GPa": 142}, "ground_state": {"method": "r²SCAN", "program": "dft", "energy_above_hull_meV_per_atom": 15, "band_gap_eV": 1.68, "magnetic_order": "antiferromagnetic"}, "notes_on_the_results": {"notes": ["With 2% less and more volume (steps of 0.02 in ln V), and the shape and atoms relaxed, in the same magnetic order, the pressure changes by +2.97 and −2.72 GPa, which is a bulk modulus of 142 GPa. Each 1% of volume changes a by 0.50%, b by 0.24% and c by 0.25%.", "The r²SCAN gap changes by +16 meV when squeezed and by −19 meV when stretched, so dE/d ln V is −0.86 eV and dE/dP is 6.0 meV per GPa.", "The least direct gap changes by +17 meV when squeezed and by −19 meV when stretched, so its dE/d ln V is −0.88 eV and its dE/dP is 6.2 meV per GPa.", "The integral of the spin density's size, which is 0.12 μB per atom, changes by 0.00% when squeezed and by −0.01% when stretched, so d ln m/d ln V is 0.00.", "A slope of under 1 eV in the volume is within the method's error, so even its sign is unsure.", "The remaining notes are on the crystal's structure and ground state.", "Without a U, the gap in r²SCAN of a compound with moments on an open d shell can be several times too narrow."]}, "run_times": {"this_property": ["r²SCAN relaxation in a fixed cell, 7 runs (64 atoms, 54 k-points, spin-polarised): from 69 s (2 steps) to 2.1 min (6 steps) on 16 vCPUs (AMD EPYC), summing to 12 min.", "r²SCAN single point with band energies, 3 runs (64 atoms, 54 k-points, bands at 24 k-points, spin-polarised): 69 to 83 s each on 16 vCPUs (AMD EPYC), summing to 3.9 min.", "Together these used 4.2 vCPU-hours."]}}